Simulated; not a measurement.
{"formula": "MnNi9Si2", "space_group": "P4/mmm", "property": "orbital make-up of the electronic states", "method": {"name": "r²SCAN, with Löwdin's projections of the states", "program": "our DFT code", "known_error": "In our tests on 61 crystals, our DFT code and VASP agreed within 0.05 eV on a centre and 1 point on a share nine times in ten, but another choice of orbitals often changes a share by 10 to 60% of itself, and typically moves a centre by 0.1 eV, or by 0.3 for an early metal's d and 0.7 for a metal's p."}, "notes": ["Our DFT code projects the states on free atoms' orbitals, made orthogonal by Löwdin's method, and our own script averages over energy, so counts and shares are approximate.", "A shell's centre is the mean energy of the middle 80% of its filled states, over all its element's atoms, and its marks are the means around their 10% and 90% points. Its count includes its share of the bonds, so a formally empty shell has one too.", "Energies are from the Fermi level, and states are counted down to −12 eV, or −17 for Si 3p. A shell may have gaps between its marks, so its centre is a mean and needn't be a level. Weight in a distant band can pull a mark far out, and the centre too.", "Densities of states are of both spins, and are converged to about 5%, except beside narrow peaks and in dips. Those at the Fermi level are averaged over about 0.1 eV, so beside a steep edge they take in its tail.", "The rest of the states lies in shells that aren't named, such as most elements' outer s, or in no orbital, as between the atoms. Most metals' empty p shells aren't projected on, so their neighbours' counts and shares take in part of that weight.", "The remaining notes are on the crystal's structure and ground state.", "r²SCAN can give a metal moments that are too large, or that the real one lacks, and can choose the wrong order."], "values": {"filled_shells": {"Mn 3d": {"electrons_per_atom": 5.7, "centre_eV": -2.67, "lower_mark_eV": -4.7, "upper_mark_eV": -0.8}, "Ni 3d": {"electrons_per_atom": 8.8, "centre_eV": -2.25, "lower_mark_eV": -4.3, "upper_mark_eV": -0.8}, "Si 3p": {"electrons_per_atom": 3.1, "centre_eV": -5.11, "lower_mark_eV": -7.6, "upper_mark_eV": -2.0}}, "states_at_the_fermi_level_per_eV_per_atom": 0.64, "mean_states_per_eV_per_atom_in_ranges_from_the_fermi_level": {"−1.5 to 0 eV": 1.63, "−0.3 to 0 eV": 0.62, "0 to 0.3 eV": 0.58, "0 to 1.5 eV": 0.45}, "shares_at_the_fermi_level_percent": {"Ni 3d": 83, "Si 3p": 5, "Mn 3d": 3, "the rest": 9}, "states_at_the_fermi_level_per_eV_per_atom_of_its_element": {"Mn 3d": 0.22, "Ni 3d": 0.71, "Si 3p": 0.2}}, "structure": {"cell": {"a": 3.5, "c": 10.458}, "sites": [["Mn", "1a", 0, 0, 0], ["Ni", "1c", 0.5, 0.5, 0], ["Ni", "2e", 0, 0.5, 0.5], ["Ni", "2h", 0.5, 0.5, 0.3373], ["Ni", "4i", 0, 0.5, 0.1729], ["Si", "2g", 0, 0, 0.3334]], "relaxed_in": "r²SCAN", "starting_structure": "a calculated one from the Alexandria database"}, "ground_state": {"method": "r²SCAN", "program": "our DFT code", "energy_above_hull_meV_per_atom": 17, "magnetic_order": "ferromagnetic"}, "notes_on_the_results": {"notes": ["Within 1.5 eV of the Fermi level the density of states, per eV and atom and averaged over about 0.1 eV, is highest (2.80) at −1.10 eV. Within 1.5 eV of the Fermi level it is lowest (0.33) at +1.25 eV."]}, "run_times": {"this_property": ["Our DFT code, r²SCAN single point with density of states (12 atoms, 400 k-points, 2,527-point k-mesh for the density of states, spin-polarised): 70 s on 16 vCPUs (Intel Xeon)."]}}